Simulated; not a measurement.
{"formula": "BaSrAl4O8", "space_group": "Imm2", "property": "infrared spectrum", "method": {"name": "r²SCAN, from the harmonic vibrations at Γ and the Born charges", "program": "dft", "known_error": "In our tests of r²SCAN on 200 measured infrared and Raman lines of 41 crystals, half of the frequencies were within 1.6% and nine in ten within 7%, soft ones worst, but no intensity was compared with a measurement."}, "notes": ["By symmetry, the optical modes are 8A2, seen in Raman spectra alone; and 11A1 + 10B1 + 10B2, seen in both Raman and infrared spectra.", "Only a few kinds of bond are examined in naming a mode's motion, so it may also stretch others.", "The lines are at their harmonic, transverse frequencies. Stability away from Γ wasn't calculated. Intensities are areas, averaged over directions and for a mole of the formula as it's written. A relative one has the largest as 100, and is null where symmetry forbids the line. Brackets give the direction of the field that is absorbed. Only the main shares of the kinetic energy are given.", "The remaining notes are on the crystal's structure and ground state.", "The gap in r²SCAN is typically 20 to 30% too narrow, by our tests."], "caution": "Some of these results are doubtful; see the notes after them.", "structure": {"cell": {"a": 8.35, "b": 9.113, "c": 5.086}, "sites": [["Ba", "2a", 0, 0, 0], ["Sr", "2b", 0, 0.5, 0.45], ["Al", "8e", 0.203, 0.3329, 0.9679], ["O", "4c", 0.2134, 0, 0.5761], ["O", "4d", 0, 0.3289, 0.052], ["O", "8e", 0.217, 0.3227, 0.623]], "relaxed_in": "r²SCAN", "starting_structure": "a calculated one, made by putting other elements into a structure from the Materials Project or the Crystallography Open Database and relaxing it with the learned potential PET-OMat"}, "values": {"infrared_active_lines": 31, "strongest_line_cm-1": 787, "its_intensity_km_per_mol": 1153, "total_intensity_km_per_mol": 8435, "highest_polar_longitudinal_frequency_cm-1": 961, "lines": [{"frequency_cm-1": 74, "symmetry": "A1 (∥ c)", "relative_intensity": 4, "raman_active": true, "kinetic_energy": "Ba 70%"}, {"frequency_cm-1": 95, "symmetry": "B2 (∥ b)", "relative_intensity": 5, "raman_active": true, "kinetic_energy": "Ba 63%, Sr 23%"}, {"frequency_cm-1": 103, "symmetry": "B1 (∥ a)", "relative_intensity": 12, "raman_active": true, "kinetic_energy": "Ba 68%, O 17%"}, {"frequency_cm-1": 135, "symmetry": "B1 (∥ a)", "relative_intensity": 12, "raman_active": true, "kinetic_energy": "Sr 66%, O 25%"}, {"frequency_cm-1": 137, "symmetry": "A1 (∥ c)", "relative_intensity": 15, "raman_active": true, "kinetic_energy": "O 52%, Sr 41%"}, {"frequency_cm-1": 153, "symmetry": "B2 (∥ b)", "relative_intensity": 19, "raman_active": true, "kinetic_energy": "Sr 40%, O 39%, Al 15%"}, {"frequency_cm-1": 192, "symmetry": "B2 (∥ b)", "relative_intensity": 7, "raman_active": true, "kinetic_energy": "O 86%"}, {"frequency_cm-1": 195, "symmetry": "A1 (∥ c)", "relative_intensity": 4, "raman_active": true, "kinetic_energy": "O 72%, Sr 18%"}, {"frequency_cm-1": 215, "symmetry": "B1 (∥ a)", "relative_intensity": 5, "raman_active": true, "kinetic_energy": "O 85%"}, {"frequency_cm-1": 217, "symmetry": "A2", "relative_intensity": null, "raman_active": true, "kinetic_energy": "Al 55%, O 45%"}, {"frequency_cm-1": 246, "symmetry": "A1 (∥ c)", "relative_intensity": 0, "raman_active": true, "kinetic_energy": "O 84%"}, {"frequency_cm-1": 250, "symmetry": "A2", "relative_intensity": null, "raman_active": true, "kinetic_energy": "O 85%, Al 15%"}, {"frequency_cm-1": 254, "symmetry": "B2 (∥ b)", "relative_intensity": 2, "raman_active": true, "kinetic_energy": "O 72%, Al 21%"}, {"frequency_cm-1": 278, "symmetry": "A2", "relative_intensity": null, "raman_active": true, "kinetic_energy": "Al 61%, O 39%"}, {"frequency_cm-1": 309, "symmetry": "B1 (∥ a)", "relative_intensity": 5, "raman_active": true, "kinetic_energy": "O 61%, Al 35%"}, {"frequency_cm-1": 331, "symmetry": "A2", "relative_intensity": null, "raman_active": true, "kinetic_energy": "Al 61%, O 39%"}, {"frequency_cm-1": 352, "symmetry": "A1 (∥ c)", "relative_intensity": 5, "raman_active": true, "kinetic_energy": "O 89%"}, {"frequency_cm-1": 359, "symmetry": "B2 (∥ b)", "relative_intensity": 5, "raman_active": true, "kinetic_energy": "O 75%, Al 25%"}, {"frequency_cm-1": 366, "symmetry": "B1 (∥ a)", "relative_intensity": 2, "raman_active": true, "kinetic_energy": "O 78%, Al 20%"}, {"frequency_cm-1": 376, "symmetry": "A1 (∥ c)", "relative_intensity": 9, "raman_active": true, "kinetic_energy": "O 79%, Al 21%"}, {"frequency_cm-1": 440, "symmetry": "B1 (∥ a)", "relative_intensity": 46, "raman_active": true, "kinetic_energy": "O 58%, Al 42%"}, {"frequency_cm-1": 443, "symmetry": "A1 (∥ c)", "relative_intensity": 15, "raman_active": true, "kinetic_energy": "O 82%, Al 17%"}, {"frequency_cm-1": 449, "symmetry": "B2 (∥ b)", "relative_intensity": 38, "raman_active": true, "kinetic_energy": "O 63%, Al 36%"}, {"frequency_cm-1": 478, "symmetry": "A1 (∥ c)", "relative_intensity": 12, "raman_active": true, "kinetic_energy": "O 68%, Al 32%"}, {"frequency_cm-1": 532, "symmetry": "A2", "relative_intensity": null, "raman_active": true, "kinetic_energy": "O 69%, Al 31%"}, {"frequency_cm-1": 564, "symmetry": "B2 (∥ b)", "relative_intensity": 0, "raman_active": true, "kinetic_energy": "Al 64%, O 35%"}, {"frequency_cm-1": 614, "symmetry": "A1 (∥ c)", "relative_intensity": 36, "raman_active": true, "kinetic_energy": "Al 72%, O 28%", "motion": "stretches Al–O"}, {"frequency_cm-1": 616, "symmetry": "B1 (∥ a)", "relative_intensity": 34, "raman_active": true, "kinetic_energy": "O 54%, Al 46%", "motion": "stretches Al–O"}, {"frequency_cm-1": 658, "symmetry": "B2 (∥ b)", "relative_intensity": 39, "raman_active": true, "kinetic_energy": "Al 62%, O 38%", "motion": "stretches Al–O"}, {"frequency_cm-1": 660, "symmetry": "A1 (∥ c)", "relative_intensity": 44, "raman_active": true, "kinetic_energy": "Al 64%, O 36%", "motion": "stretches Al–O"}, {"frequency_cm-1": 675, "symmetry": "B1 (∥ a)", "relative_intensity": 5, "raman_active": true, "kinetic_energy": "Al 59%, O 40%", "motion": "stretches Al–O"}, {"frequency_cm-1": 787, "symmetry": "B2 (∥ b)", "relative_intensity": 100, "raman_active": true, "kinetic_energy": "O 73%, Al 27%", "motion": "stretches Al–O"}, {"frequency_cm-1": 797, "symmetry": "A2", "relative_intensity": null, "raman_active": true, "kinetic_energy": "O 73%, Al 27%", "motion": "stretches Al–O"}, {"frequency_cm-1": 807, "symmetry": "B2 (∥ b)", "relative_intensity": 37, "raman_active": true, "kinetic_energy": "O 81%, Al 19%", "motion": "stretches Al–O"}, {"frequency_cm-1": 808, "symmetry": "A2", "relative_intensity": null, "raman_active": true, "kinetic_energy": "O 68%, Al 32%", "motion": "stretches Al–O"}, {"frequency_cm-1": 811, "symmetry": "A1 (∥ c)", "relative_intensity": 99, "raman_active": true, "kinetic_energy": "O 72%, Al 28%", "motion": "stretches Al–O"}, {"frequency_cm-1": 812, "symmetry": "B1 (∥ a)", "relative_intensity": 47, "raman_active": true, "kinetic_energy": "O 72%, Al 28%", "motion": "stretches Al–O"}, {"frequency_cm-1": 900, "symmetry": "B1 (∥ a)", "relative_intensity": 68, "raman_active": true, "kinetic_energy": "O 83%, Al 17%", "motion": "stretches Al–O"}, {"frequency_cm-1": 911, "symmetry": "A2", "relative_intensity": null, "raman_active": true, "kinetic_energy": "O 81%, Al 19%", "motion": "stretches Al–O"}]}, "ground_state": {"method": "r²SCAN", "program": "dft", "energy_above_hull_meV_per_atom": 0, "magnetic_order": "none"}, "notes_on_the_results": {"notes": ["The second strongest line, at 811 cm⁻¹, is 99% as strong as the strongest, so a small error could make them change places.", "The Born charges, as means over directions and each element's atoms, are 2.66 for Ba, 2.44 for Sr, 2.50 for Al and −1.89 for O. A line's dipole needn't follow from the mean Born charges, since their principal values run from −2.43 to −1.49 for O."]}, "run_times": {"this_property": ["r²SCAN DFPT Γ-point phonons, permittivity and Born charges with their ground state (14 atoms, 45 k-points, further k-points of its own for the field's response): 22 s on 16 vCPUs (AMD EPYC)."]}}